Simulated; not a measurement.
{"formula": "Zn4Se3S", "space_group": "R3m", "property": "core-level shift in X-ray photoemission", "of": {"line": "S 2p", "reference": "2H-TaS₂, in space group 194"}, "method": {"name": "r²SCAN without spin–orbit coupling, with a core electron taken out of one atom in a supercell of 128 atoms, and the valence electrons relaxed (ΔSCF). Our own script subtracts the reference crystal's result", "program": "VASP 6.6.1, with our DFT code and pydefect 0.10.1 for a charged supercell's images", "known_error": "In our tests on 31 lines of mostly covalent crystals with a gap and no oxygen or halogen, it missed the measured shifts by 0.3 eV on average, usually too high, and by about 0.9 in diamond, AlN and ZnS, while in ionic oxides most shifts were about 1 eV too high."}, "notes": ["The hole leaves the supercell charged. The screening part includes a correction of +0.24 eV for its periodic images, with the electrons' permittivity of 6.1 to 6.2 that our DFT code gives in r²SCAN.", "Counted from the valence band's top, as the known error's measurements of such crystals are too, a shift tells as much of that top as of the atom's charge. Counted from the Fermi level, as most spectra are, the line would lie higher by up to that top's real distance from the conduction band. The top is r²SCAN's, whose error differs between kinds of state, so a small shift between two crystals with unlike tops may be the functional's.", "A positive shift is a higher binding energy than the reference's. The initial-state part is from the level's depth in the ground state, and the screening part is positive where the hole is screened less well than in the reference. Satellites, vibrations and surfaces are left out.", "The level's depth is from the crystal's own cell, and the screening part from two runs of the supercell with the same settings, with the hole and without. There the hole's atom is a species of its own, and the others may have softer PAW files.", "The reference was calculated at its measured structure.", "The remaining notes are on the crystal's structure and ground state.", "The gap in r²SCAN is typically 20 to 30% too narrow, by our tests."], "values": {"binding_energy_from_the_valence_band_top_eV": 161.37, "binding_energy_shift_eV": 0.56, "initial_state_part_eV": -0.1, "screening_part_eV": 0.66, "counted_from": "the valence band's top", "reference_counted_from": "the Fermi level"}, "structure": {"cell": {"a": 3.957, "c": 38.791}, "sites": [["Zn", "3a", 0, 0, 0], ["Zn", "3a", 0, 0, 0.2482], ["Zn", "3a", 0, 0, 0.4966], ["Zn", "3a", 0, 0, 0.7448], ["Se", "3a", 0, 0, 0.3114], ["Se", "3a", 0, 0, 0.5598], ["Se", "3a", 0, 0, 0.8081], ["S", "3a", 0, 0, 0.0602]], "relaxed_in": "r²SCAN", "starting_structure": "a calculated one from the Alexandria database"}, "ground_state": {"method": "r²SCAN", "program": "our DFT code", "energy_above_hull_meV_per_atom": 9, "magnetic_order": "none"}, "run_times": {"this_property": ["Our DFT code, r²SCAN DFPT permittivity and Born charges with their ground state (8 atoms, 121 k-points, further k-points of its own for the field's response): 27 s on 16 vCPUs (AMD EPYC).", "pydefect, image-charge correction: 2 s on 4 vCPUs (AMD EPYC).", "Its runs, timed or not, include those on its reference."]}}